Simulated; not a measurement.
{"formula": "Tl2CuInF6", "space_group": "Fm-3m", "property": "spin–orbit splittings at the band edges", "method": {"name": "r²SCAN with spin–orbit coupling", "program": "dft", "known_error": "In our tests on 11 semiconductors with no atom heavier than tellurium, r²SCAN's split-off energies were typically 5% under the measured ones (in Carrier and Wei, arXiv:cond-mat/0403409), while its gaps are usually too narrow, and its spin splittings have had only one test against measurement (Sakano et al., arXiv:1205.3005)."}, "notes": ["The bands, and so the gap, were made self-consistent with spin–orbit coupling, with no atom moved.", "The crystal has an inversion, which with time reversal keeps every level twofold, so no band's spins are split.", "The remaining notes are on the crystal's structure and ground state.", "r²SCAN puts Cu's and Ag's filled d levels too high, so such a compound's gap is typically 1 to 2 eV too narrow, and can close.", "With spin–orbit coupling a gap in r²SCAN is usually too narrow, so it needn't be nearer the real one than the gap without."], "structure": {"cell": {"a": 8.567}, "sites": [["Tl", "8c", 0.25, 0.25, 0.25], ["Cu", "4a", 0, 0, 0], ["In", "4b", 0.5, 0.5, 0.5], ["F", "24e", 0.255, 0, 0]], "relaxed_in": "r²SCAN", "starting_structure": "a calculated one from the Open Quantum Materials Database"}, "values": {"r²SCAN_gap_without_the_coupling_eV": 0.99, "r²SCAN_gap_with_the_coupling_eV": 0.86, "valence_top_at": "X", "conduction_bottom_at": "X", "valence_spin_splitting_meV": 0, "valence_spin_splitting_coefficient_α_eV_Å": 0, "conduction_spin_splitting_meV": 0, "conduction_spin_splitting_coefficient_α_eV_Å": 0}, "ground_state": {"method": "r²SCAN", "program": "dft", "energy_above_hull_meV_per_atom": 75, "magnetic_order": "none"}, "notes_on_the_results": {"notes": ["Without the coupling, neither edge is a threefold level that lies clear of the other bands, so no split-off energy is given."]}, "run_times": {"this_property": ["r²SCAN+SOC single point with band energies (10 atoms, 5×5×5 k-mesh, with a search for the band edges over many further k-points): 9 s on 16 vCPUs (Intel Xeon)."]}}